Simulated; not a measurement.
{"formula": "ZrSn(PO4)2", "space_group": "C2/m", "property": "electronic permittivity and Born charges", "method": {"name": "HSE06 perturbation theory, with the ions held, on the structure from r²SCAN", "program": "dft", "known_error": "In our tests of HSE06 on 19 crystals without moments, the electronic permittivity was typically 2% from the measured one, and at worst 35% too low."}, "notes": ["The indices and the reflectance, at normal incidence, hold well below the gap and above the vibrations, and the polarisability is by Clausius and Mossotti's relation. A single permittivity is a mean over directions, and the single index and the reflectance follow from the mean electronic permittivity. The principal indices are listed lowest first, and the birefringence is their spread.", "Tensors have x along a and y in the plane of a and b, and a Born tensor is that of the atom at its site's listed position, with a row for each direction of the field. An element's sites are numbered in the structure's order.", "The values leave out spin–orbit coupling.", "The remaining notes are on the crystal's structure and ground state.", "The gap in r²SCAN is typically 20 to 30% too narrow, by our tests."], "caution": "Some of these results are doubtful; see the notes after them.", "structure": {"cell": {"a": 8.357, "b": 5.371, "c": 7.499, "beta": 89.8}, "sites": [["Zr", "2a", 0, 0, 0], ["Sn", "2c", 0, 0, 0.5], ["P", "4i", 0.356, 0, 0.77], ["O", "4i", 0.2334, 0, 0.923], ["O", "4i", 0.2837, 0, 0.5866], ["O", "8j", 0.0373, 0.2647, 0.2038]], "relaxed_in": "r²SCAN", "starting_structure": "a calculated one from the Alexandria database"}, "values": {"electronic_permittivity": 3.31, "refractive_index": 1.82, "principal_refractive_indices": [1.775, 1.823, 1.86], "birefringence": 0.085, "reflectance_below_the_gap": 0.084, "electronic_polarisability_Å3_per_formula_unit": 17.5, "electronic_permittivity_tensor": [[3.32, 0, -0.01], [0, 3.15, 0], [-0.01, 0, 3.46]], "born_charges_e": [{"site": "Zr", "mean": 5.47, "tensor": [[5.64, 0, 0.67], [0, 4.85, 0], [-0.85, 0, 5.91]]}, {"site": "Sn", "mean": 3.49, "tensor": [[3.82, 0, -0.01], [0, 2.55, 0], [0.66, 0, 4.08]]}, {"site": "P", "mean": 4.14, "tensor": [[4.12, 0, -0.07], [0, 4.66, 0], [-0.01, 0, 3.64]]}, {"site": "O1", "mean": -2.11, "tensor": [[-3.29, 0, 1.13], [0, -1.18, 0], [1.3, 0, -1.86]]}, {"site": "O2", "mean": -1.89, "tensor": [[-2.4, 0, -0.69], [0, -1.3, 0], [-0.86, 0, -1.99]]}, {"site": "O3", "mean": -2.31, "tensor": [[-1.58, -1.09, -0.35], [-0.95, -2.94, -0.46], [-0.16, -0.37, -2.4]]}]}, "ground_state": {"method": "r²SCAN", "program": "dft", "energy_above_hull_meV_per_atom": 59, "magnetic_order": "none"}, "notes_on_the_results": {"notes": ["The structure's stability wasn't tested in HSE06. In r²SCAN a vibration at Γ is imaginary, at 85i cm⁻¹."]}, "run_times": {"this_property": ["HSE06 single point (12 atoms, 18 k-points): 12 s on 16 vCPUs (Intel Xeon).", "HSE06 DFPT permittivity and Born charges with their ground state (12 atoms, 18 k-points, further k-points of its own for the field's response): 75 s on 16 vCPUs (Intel Xeon).", "Together these used 23 vCPU-minutes."]}}